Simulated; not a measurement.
{"formula": "Mg14NiCoO16", "space_group": "Pmmm", "property": "relaxed structure and formation energy", "method": {"name": "r²SCAN+U (U = 2.4 eV on Ni and 2.3 eV on Co)", "program": "dft", "known_error": "On oxides and halides with a U in our tests, it missed measured formation enthalpies by 0.03 eV per atom and volumes by 1% on average. Its competing phases and elements may have used any of our builds. Put on one zero, their energies agreed within 0.13 meV per atom in nine of ten, but about one magnetic run in fifty ended in another state."}, "notes": ["A learned potential took the relaxation's first steps, and DFT finished it. No distortion of lower symmetry was looked for, except any that an order of spins or orbitals brings, so the crystal may be unstable against one.", "The hull is built from a list of measured and predicted phases of these elements, in the same method. Most of those were relaxed by a learned potential and then loosely by DFT, which in a few left the potential's cell as it was.", "The energies of the metals with a U, and of O₂, F₂ and Cl₂, each have a shift that is fitted to measured formation enthalpies.", "A label such as Mg1 counts that element's sites, in the structure's order.", "The formation energy is relative to hcp Mg, Ni's fitted energy, Co's fitted energy and O₂'s fitted energy.", "The relaxed crystal is itself among the listed phases, one from the Materials Project.", "In our tests on oxides, the gap in r²SCAN with a U missed measured ones by 0.5 eV on average, and was about as often too wide as too narrow.", "r²SCAN+U can choose the wrong magnetic order, or give one to a crystal that really has none."], "caution": "Some of these results are doubtful; see the notes after them.", "structure": {"cell": {"a": 4.206, "b": 8.414, "c": 8.41}, "sites": [["Mg", "1a", 0, 0, 0], ["Mg", "1e", 0, 0.5, 0], ["Mg", "2o", 0.5, 0.2499, 0], ["Mg", "2p", 0.5, 0.249, 0.5], ["Mg", "2s", 0.5, 0, 0.2513], ["Mg", "2t", 0.5, 0.5, 0.2504], ["Mg", "4u", 0, 0.2495, 0.2509], ["Ni", "1c", 0, 0, 0.5], ["Co", "1g", 0, 0.5, 0.5], ["O", "1b", 0.5, 0, 0], ["O", "1d", 0.5, 0, 0.5], ["O", "1f", 0.5, 0.5, 0], ["O", "1h", 0.5, 0.5, 0.5], ["O", "2m", 0, 0.2496, 0], ["O", "2n", 0, 0.2481, 0.5], ["O", "2q", 0, 0, 0.249], ["O", "2r", 0, 0.5, 0.2474], ["O", "4v", 0.5, 0.25, 0.2508]], "relaxed_in": "r²SCAN+U (U = 2.4 eV on Ni and 2.3 eV on Co)", "before_relaxation": {"source": "a calculated one from the Materials Project", "space_group": "Pmmm", "cell": {"a": 4.236, "b": 8.517, "c": 8.522}, "sites": [["Mg", "1a", 0, 0, 0], ["Mg", "1e", 0, 0.5, 0], ["Mg", "2o", 0.5, 0.2498, 0], ["Mg", "2p", 0.5, 0.2487, 0.5], ["Mg", "2s", 0.5, 0, 0.251], ["Mg", "2t", 0.5, 0.5, 0.2496], ["Mg", "4u", 0, 0.2502, 0.2513], ["Ni", "1c", 0, 0, 0.5], ["Co", "1g", 0, 0.5, 0.5], ["O", "1b", 0.5, 0, 0], ["O", "1d", 0.5, 0, 0.5], ["O", "1f", 0.5, 0.5, 0], ["O", "1h", 0.5, 0.5, 0.5], ["O", "2m", 0, 0.2497, 0], ["O", "2n", 0, 0.2473, 0.5], ["O", "2q", 0, 0, 0.2493], ["O", "2r", 0, 0.5, 0.2471], ["O", "4v", 0.5, 0.2504, 0.2512]]}}, "values": {"formation_energy_eV_per_atom": -2.824, "energy_above_hull_meV_per_atom": 0, "band_gap_eV": 3.5, "density_g_per_cm3": 3.98, "volume_Å3_per_atom": 9.3, "magnetic_order": "antiferromagnetic", "kind_of_order_is_decided_in_this_method": true, "net_moment_μB_per_formula_unit": 0.0, "dimensions_of_bonding": 3, "is_polar": false, "nearest_neighbours_Å": {"Mg–O": 2.08, "Ni–O": 2.09, "Co–O": 2.1}, "neighbours": {"Mg1, Mg2, Mg3, Mg4, Mg5, Mg6 and Mg7": "6 O at 2.08 to 2.11 Å [MgO₆ octahedron]", "Ni": "6 O (2 at 2.09, 2 at 2.10 and 2 at 2.11 Å) [NiO₆ octahedron]", "Co": "6 O (2 at 2.10 and 4 at 2.12 Å) [CoO₆ octahedron]", "O1, O3, O5 and O9": "6 Mg at 2.10 to 2.11 Å", "O2": "4 Mg at 2.09 Å and 2 Ni at 2.10 Å", "O4": "4 Mg (2 at 2.10 and 2 at 2.11 Å) and 2 Co at 2.10 Å", "O6": "1 Ni at 2.09 Å, 4 Mg (2 at 2.09 and 2 at 2.10 Å) and 1 Co at 2.12 Å", "O7": "5 Mg (1 at 2.09 and 4 at 2.10 Å) and 1 Ni at 2.11 Å", "O8": "5 Mg (1 at 2.08, 2 at 2.10 and 2 at 2.11 Å) and 1 Co at 2.12 Å"}, "shortest_distances_of_other_pairs_Å": {"Mg–Mg": 2.96, "Mg–Ni": 2.97, "Mg–Co": 2.97}, "lowest_mixture_of_other_formulas": [{"formula": "Mg30NiCoO32", "space_group": "P4/mmm", "share_of_atoms": 0.667, "formation_energy_eV_per_atom": -2.935, "structure_is_from": "the Materials Project"}, {"formula": "Mg6NiCoO8", "space_group": "P4/mmm", "share_of_atoms": 0.333, "formation_energy_eV_per_atom": -2.603, "structure_is_from": "the Materials Project"}], "energy_above_that_mixture_meV_per_atom": 0}, "notes_on_the_results": {"notes": ["Through its 6 O, each Mg shares edges with 8 to 12 Mg, 0 to 2 Ni and 0 to 2 Co, and corners with 4 to 6 Mg (Mg–O–Mg 178 to 180°), 0 to 2 Ni and 0 to 2 Co. Through its 6 O, Ni shares edges with 12 Mg, and corners with 2 Mg, 2 Ni (Ni–O–Ni 180°) and 2 Co. Through its 6 O, Co shares edges with 12 Mg, and corners with 2 Mg, 2 Ni and 2 Co (Co–O–Co 180°).", "Another structure of this formula, one from the Materials Project in space group P4/mmm, lies 1 meV per atom above the crystal, which counts as a tie, and has nearly the same volume.", "Occupations of the d shells' natural orbitals, out of 1 for each spin, with U = 2.3 eV on Co and 2.4 eV on Ni: Ni, majority 1.00 × 4, 0.99 and minority 1.00 × 3, 0.17, 0.16; Co, majority 1.00 × 4, 0.99 and minority 0.99 × 2, 0.14, 0.13, 0.05.", "The electrons with a U may settle in several states, and this is the lowest that a search found in this cell. The orbitals with a U have less symmetry than the starting structure, and the atoms were free to follow.", "Whether the band gap is direct is left open, since the calculated cell, of 64 atoms, is nearly 32 copies of a smaller one, whose bands it folds together."]}, "run_times": {"relaxation_and_ground_state": ["The learned potential PET-OMat, first guess at the structure, which DFT may not use (32 atoms): 8 s on 4 vCPUs (Intel Xeon).", "r²SCAN+U single point (32 atoms, 32 k-points, spin-polarised): 99 s on 4 vCPUs (Intel Xeon Platinum 8488C).", "r²SCAN+U search for the lowest filling of the orbitals, 2 runs (spin-polarised, light settings): 36 s (64 atoms, 4 k-points) and 9.5 min (32 atoms, 8 k-points) on 4 vCPUs (Intel Xeon 6975P-C).", "r²SCAN+U single point, 13 runs (spin-polarised): from 22 s (32 atoms, 54 k-points, light settings) to 2.1 min (128 atoms, 8 k-points, light settings) on 4 vCPUs, summing to 13 min.", "r²SCAN+U single point, 8 runs (light settings): from 8 s (32 atoms, 32 k-points) to 65 s (64 atoms, 16 k-points, spin-polarised) on 16 vCPUs, summing to 3.6 min.", "r²SCAN+U single point (128 atoms, 12 k-points, spin-polarised, light settings): 5 s on one H100 GPU.", "r²SCAN+U relaxation (32 atoms, 32 k-points, spin-polarised, 5 steps): 50 s on 4 vCPUs (AMD EPYC 9R45).", "r²SCAN+U relaxation (32 atoms, 32 k-points, spin-polarised, 4 steps): 5 s on one H100 GPU.", "r²SCAN+U relaxation, 2 runs (spin-polarised): 95 s (32 atoms, 144 k-points, 2 steps) and 1.8 min (64 atoms, 90 k-points, 4 steps) on 16 vCPUs.", "r²SCAN+U single point with band energies, 2 runs (64 atoms, 90 k-points, spin-polarised): 1.9 min (bands at 46 k-points) and 4.5 min (bands at 80 k-points) on 16 vCPUs (Intel Xeon).", "Together these used 5.3 vCPU-hours and 10 s of an H100."]}}